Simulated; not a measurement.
{"material": "amorphous La₀.₉Ga₀.₁O₁.₅ on GaN", "family": "amorphous insulators on GaN and silicon carbide", "design": {"channel": "GaN", "host": "La", "guest": "Ga", "share": 0.1, "nitrogen": 0}, "what": "one periodic stack of partly crystallised La₀.₉Ga₀.₁O₁.₅ and GaN(0001), with two interfaces", "formula": "Ga124La36H18N120O69", "method": "Quenched from the melt with the learned potential PET-MAD, and partly relaxed in r²SCAN with the channel's inner planes held. The barriers use this stack's line-up, HSE06 edges for the channel, and dielectric-dependent PBE0 edges for the vibrating glass. The channel is two mirrored halves, whose backs are capped with hydrogen and face each other across a gap.", "check_against_measurements": {"summary": "Barriers for holes were compared with 18 photoemission values from three groups, mostly of simple oxides on GaN. A change of insulator within one group's values was 0.63 eV off, against 1.03 eV for predicting no change, but among the metal oxides alone it was hardly better than predicting no change. Barriers for electrons failed the same check (1.6 eV off, no better than no change), and oxynitrides, the interface's own dipole and the other properties are unchecked.", "properties": {"barrier for holes": {"bar": "missed, with an error in a change of 0.63 eV, where 0.5 was allowed and predicting no change gives 1.03", "least_change_taken_as_resolved": "0.65 eV"}}, "failed": {"barrier for electrons": "an error in a change of 1.63 eV, against a bar of 0.50 and 1.60 for predicting no change"}}, "known_limit": "Against 12 measured cases on GaN and SiC, ten of this method's conduction edges were within about 0.8 eV, as often high as low. MgO's was about 3 eV too low, and that of an oxide of Al and Ti 1.5 eV too high. So a change in the barrier for electrons between insulators was no better than predicting none.", "caveats": ["By our own rule, a cell is partly crystallised if its cations' strongest Bragg peak is over half a perfect crystal's. Glassy ones have 0.15 to 0.4 of it, and some lie between.", "The hybrid's gaps of these glasses can miss those of real films by about 2 eV either way. Silica's is 9.9 eV against a measured 8.9 (Afanas'ev and Stesmans, 2000), and MgO's barriers on GaN are 2.3 eV for holes and 0.1 for electrons, against a measured 1.2 and 2.8 (Supardan and colleagues, 2019)."], "against_photoemission": "This very pair wasn't compared. In the check's La₂O₃ on GaN, the barrier for holes is 0.97 eV below one group's measured value. This design may miss by another amount.", "quench_ps": 13.8, "partly_crystallised": true, "strongest_bragg_peak_of_the_cations": 0.511, "barriers_ev": {"electrons": 1.688, "holes": 0.368}, "r2scan_gap_at_one_k_point_ev": 2.094, "largest_force_left_ev_angstrom": 0.091, "structure_from_learned_potential": {"lattice_angstrom": [[9.567, 5.524, 0.0], [-9.567, 5.524, 0.0], [0.0, 0.0, 49.191]], "sites_fractional": [["Ga", 0.0067, 0.4982, 0.5709], ["Ga", 0.1631, 0.8371, 0.5707], ["Ga", 0.9837, 0.985, 0.5686], ["Ga", 0.1634, 0.3201, 0.5723], ["Ga", 0.3309, 0.6663, 0.5734], ["Ga", 0.3328, 0.1633, 0.5627], ["Ga", 0.4962, 0.4984, 0.5752], ["Ga", 0.6679, 0.8344, 0.5625], ["Ga", 0.5057, 0.0045, 0.5708], ["Ga", 0.6705, 0.3354, 0.5702], ["Ga", 0.838, 0.6637, 0.5712], ["Ga", 0.8346, 0.1672, 0.5714], ["N", 0.1695, 0.6716, 0.5582], ["N", 0.337, 0.9983, 0.5567], ["N", 0.1602, 0.1545, 0.5572], ["N", 0.3304, 0.4964, 0.56], ["N", 0.4978, 0.8324, 0.5581], ["N", 0.4996, 0.3355, 0.5584], ["N", 0.6649, 0.663, 0.5589], ["N", 0.8299, 0.0032, 0.5549], ["N", 0.6685, 0.1684, 0.557], ["N", 0.8376, 0.4979, 0.5573], ["N", 0.9968, 0.8277, 0.5558], ["N", 0.0034, 0.3291, 0.5577], ["Ga", 0.1668, 0.667, 0.5183], ["Ga", 0.3335, 0.9976, 0.5166], ["Ga", 0.1641, 0.1659, 0.5168], ["Ga", 0.3329, 0.4997, 0.5192], ["Ga", 0.4972, 0.8328, 0.5172], ["Ga", 0.5024, 0.3361, 0.5173], ["Ga", 0.6667, 0.6639, 0.5176], ["Ga", 0.8344, 0.0026, 0.5158], ["Ga", 0.6675, 0.167, 0.5177], ["Ga", 0.8349, 0.4999, 0.5178], ["Ga", 0.9998, 0.832, 0.517], ["Ga", 0.0004, 0.3329, 0.5181], ["N", 0.0, 0.5, 0.5046], ["N", 0.1667, 0.8333, 0.5046], ["N", 0.0, 0.0, 0.5046], ["N", 0.1667, 0.3333, 0.5046], ["N", 0.3333, 0.6667, 0.5046], ["N", 0.3333, 0.1667, 0.5046], ["N", 0.5, 0.5, 0.5046], ["N", 0.6667, 0.8333, 0.5046], ["N", 0.5, 0.0, 0.5046], ["N", 0.6667, 0.3333, 0.5046], ["N", 0.8333, 0.6667, 0.5046], ["N", 0.8333, 0.1667, 0.5046], ["Ga", 0.0, 0.5, 0.4648], ["Ga", 0.1667, 0.8333, 0.4648], ["Ga", 0.0, 0.0, 0.4648], ["Ga", 0.1667, 0.3333, 0.4648], ["Ga", 0.3333, 0.6667, 0.4648], ["Ga", 0.3333, 0.1667, 0.4648], ["Ga", 0.5, 0.5, 0.4648], ["Ga", 0.6667, 0.8333, 0.4648], ["Ga", 0.5, 0.0, 0.4648], ["Ga", 0.6667, 0.3333, 0.4648], ["Ga", 0.8333, 0.6667, 0.4648], ["Ga", 0.8333, 0.1667, 0.4648], ["N", 0.1667, 0.6667, 0.4518], ["N", 0.3333, 1.0, 0.4518], ["N", 0.1667, 0.1667, 0.4518], ["N", 0.3333, 0.5, 0.4518], ["N", 0.5, 0.8333, 0.4518], ["N", 0.5, 0.3333, 0.4518], ["N", 0.6667, 0.6667, 0.4518], ["N", 0.8333, 1.0, 0.4518], ["N", 0.6667, 0.1667, 0.4518], ["N", 0.8333, 0.5, 0.4518], ["N", 0.0, 0.8333, 0.4518], ["N", 1.0, 0.3333, 0.4518], ["Ga", 0.1667, 0.6667, 0.412], ["Ga", 0.3333, 1.0, 0.412], ["Ga", 0.1667, 0.1667, 0.412], ["Ga", 0.3333, 0.5, 0.412], ["Ga", 0.5, 0.8333, 0.412], ["Ga", 0.5, 0.3333, 0.412], ["Ga", 0.6667, 0.6667, 0.412], ["Ga", 0.8333, 1.0, 0.412], ["Ga", 0.6667, 0.1667, 0.412], ["Ga", 0.8333, 0.5, 0.412], ["Ga", 0.0, 0.8333, 0.412], ["Ga", 1.0, 0.3333, 0.412], ["N", 0.0, 0.5, 0.399], ["N", 0.1667, 0.8333, 0.399], ["N", 0.0, 0.0, 0.399], ["N", 0.1667, 0.3333, 0.399], ["N", 0.3333, 0.6667, 0.399], ["N", 0.3333, 0.1667, 0.399], ["N", 0.5, 0.5, 0.399], ["N", 0.6667, 0.8333, 0.399], ["N", 0.5, 0.0, 0.399], ["N", 0.6667, 0.3333, 0.399], ["N", 0.8333, 0.6667, 0.399], ["N", 0.8333, 0.1667, 0.399], ["Ga", 0.0, 0.5, 0.3592], ["Ga", 0.1667, 0.8333, 0.3592], ["Ga", 0.0, 0.0, 0.3592], ["Ga", 0.1667, 0.3333, 0.3592], ["Ga", 0.3333, 0.6667, 0.3592], ["Ga", 0.3333, 0.1667, 0.3592], ["Ga", 0.5, 0.5, 0.3592], ["Ga", 0.6667, 0.8333, 0.3592], ["Ga", 0.5, 0.0, 0.3592], ["Ga", 0.6667, 0.3333, 0.3592], ["Ga", 0.8333, 0.6667, 0.3592], ["Ga", 0.8333, 0.1667, 0.3592], ["N", 0.1667, 0.6667, 0.3462], ["N", 0.3333, 1.0, 0.3462], ["N", 0.1667, 0.1667, 0.3462], ["N", 0.3333, 0.5, 0.3462], ["N", 0.5, 0.8333, 0.3462], ["N", 0.5, 0.3333, 0.3462], ["N", 0.6667, 0.6667, 0.3462], ["N", 0.8333, 1.0, 0.3462], ["N", 0.6667, 0.1667, 0.3462], ["N", 0.8333, 0.5, 0.3462], ["N", 0.0, 0.8333, 0.3462], ["N", 1.0, 0.3333, 0.3462], ["H", 0.3333, 1.0, 0.3254], ["H", 0.1667, 0.1667, 0.3254], ["H", 0.3333, 0.5, 0.3254], ["H", 0.5, 0.8333, 0.3254], ["H", 0.6667, 0.6667, 0.3254], ["H", 0.6667, 0.1667, 0.3254], ["H", 0.8333, 0.5, 0.3254], ["H", 0.0, 0.8333, 0.3254], ["H", 1.0, 0.3333, 0.3254], ["Ga", 0.9979, 0.4974, 0.9984], ["Ga", 0.1701, 0.8332, 0.9971], ["Ga", 0.9953, 0.9956, 0.9997], ["Ga", 0.1703, 0.3456, 0.0003], ["Ga", 0.3342, 0.6684, 0.0096], ["Ga", 0.3204, 0.1647, 0.9992], ["Ga", 0.5041, 0.5, 0.0078], ["Ga", 0.6632, 0.8331, 0.0024], ["Ga", 0.4991, 0.0037, 0.9983], ["Ga", 0.6681, 0.3321, 0.998], ["Ga", 0.8376, 0.6648, 0.9979], ["Ga", 0.834, 0.1669, 0.998], ["N", 0.1646, 0.6644, 0.0131], ["N", 0.3315, 0.002, 0.0119], ["N", 0.1581, 0.1697, 0.0128], ["N", 0.3395, 0.5035, 0.0155], ["N", 0.4989, 0.8378, 0.0141], ["N", 0.4972, 0.3289, 0.0122], ["N", 0.6712, 0.6673, 0.0135], ["N", 0.8311, 0.9997, 0.0131], ["N", 0.6673, 0.1666, 0.0123], ["N", 0.8325, 0.4992, 0.0121], ["N", 0.003, 0.8318, 0.012], ["N", 0.9986, 0.334, 0.0128], ["Ga", 0.1628, 0.6665, 0.0535], ["Ga", 0.3329, 0.9997, 0.0519], ["Ga", 0.1651, 0.1665, 0.0525], ["Ga", 0.3324, 0.498, 0.0555], ["Ga", 0.5023, 0.837, 0.0542], ["Ga", 0.5, 0.3297, 0.0532], ["Ga", 0.67, 0.6686, 0.0538], ["Ga", 0.8348, 0.002, 0.0527], ["Ga", 0.6675, 0.1668, 0.052], ["Ga", 0.833, 0.4998, 0.052], ["Ga", 0.0008, 0.8334, 0.052], ["Ga", 0.9988, 0.333, 0.0523], ["N", 0.0, 0.5, 0.0658], ["N", 0.1667, 0.8333, 0.0658], ["N", 0.0, 0.0, 0.0658], ["N", 0.1667, 0.3333, 0.0658], ["N", 0.3333, 0.6667, 0.0658], ["N", 0.3333, 0.1667, 0.0658], ["N", 0.5, 0.5, 0.0658], ["N", 0.6667, 0.8333, 0.0658], ["N", 0.5, 0.0, 0.0658], ["N", 0.6667, 0.3333, 0.0658], ["N", 0.8333, 0.6667, 0.0658], ["N", 0.8333, 0.1667, 0.0658], ["Ga", 0.0, 0.5, 0.1056], ["Ga", 0.1667, 0.8333, 0.1056], ["Ga", 0.0, 0.0, 0.1056], ["Ga", 0.1667, 0.3333, 0.1056], ["Ga", 0.3333, 0.6667, 0.1056], ["Ga", 0.3333, 0.1667, 0.1056], ["Ga", 0.5, 0.5, 0.1056], ["Ga", 0.6667, 0.8333, 0.1056], ["Ga", 0.5, 0.0, 0.1056], ["Ga", 0.6667, 0.3333, 0.1056], ["Ga", 0.8333, 0.6667, 0.1056], ["Ga", 0.8333, 0.1667, 0.1056], ["N", 0.1667, 0.6667, 0.1186], ["N", 0.3333, 1.0, 0.1186], ["N", 0.1667, 0.1667, 0.1186], ["N", 0.3333, 0.5, 0.1186], ["N", 0.5, 0.8333, 0.1186], ["N", 0.5, 0.3333, 0.1186], ["N", 0.6667, 0.6667, 0.1186], ["N", 0.8333, 1.0, 0.1186], ["N", 0.6667, 0.1667, 0.1186], ["N", 0.8333, 0.5, 0.1186], ["N", 0.0, 0.8333, 0.1186], ["N", 1.0, 0.3333, 0.1186], ["Ga", 0.1667, 0.6667, 0.1584], ["Ga", 0.3333, 1.0, 0.1584], ["Ga", 0.1667, 0.1667, 0.1584], ["Ga", 0.3333, 0.5, 0.1584], ["Ga", 0.5, 0.8333, 0.1584], ["Ga", 0.5, 0.3333, 0.1584], ["Ga", 0.6667, 0.6667, 0.1584], ["Ga", 0.8333, 1.0, 0.1584], ["Ga", 0.6667, 0.1667, 0.1584], ["Ga", 0.8333, 0.5, 0.1584], ["Ga", 0.0, 0.8333, 0.1584], ["Ga", 1.0, 0.3333, 0.1584], ["N", 0.0, 0.5, 0.1714], ["N", 0.1667, 0.8333, 0.1714], ["N", 0.0, 0.0, 0.1714], ["N", 0.1667, 0.3333, 0.1714], ["N", 0.3333, 0.6667, 0.1714], ["N", 0.3333, 0.1667, 0.1714], ["N", 0.5, 0.5, 0.1714], ["N", 0.6667, 0.8333, 0.1714], ["N", 0.5, 0.0, 0.1714], ["N", 0.6667, 0.3333, 0.1714], ["N", 0.8333, 0.6667, 0.1714], ["N", 0.8333, 0.1667, 0.1714], ["Ga", 0.0, 0.5, 0.2112], ["Ga", 0.1667, 0.8333, 0.2112], ["Ga", 0.0, 0.0, 0.2112], ["Ga", 0.1667, 0.3333, 0.2112], ["Ga", 0.3333, 0.6667, 0.2112], ["Ga", 0.3333, 0.1667, 0.2112], ["Ga", 0.5, 0.5, 0.2112], ["Ga", 0.6667, 0.8333, 0.2112], ["Ga", 0.5, 0.0, 0.2112], ["Ga", 0.6667, 0.3333, 0.2112], ["Ga", 0.8333, 0.6667, 0.2112], ["Ga", 0.8333, 0.1667, 0.2112], ["N", 0.1667, 0.6667, 0.2242], ["N", 0.3333, 1.0, 0.2242], ["N", 0.1667, 0.1667, 0.2242], ["N", 0.3333, 0.5, 0.2242], ["N", 0.5, 0.8333, 0.2242], ["N", 0.5, 0.3333, 0.2242], ["N", 0.6667, 0.6667, 0.2242], ["N", 0.8333, 1.0, 0.2242], ["N", 0.6667, 0.1667, 0.2242], ["N", 0.8333, 0.5, 0.2242], ["N", 0.0, 0.8333, 0.2242], ["N", 1.0, 0.3333, 0.2242], ["H", 0.3333, 1.0, 0.2449], ["H", 0.1667, 0.1667, 0.2449], ["H", 0.3333, 0.5, 0.2449], ["H", 0.5, 0.8333, 0.2449], ["H", 0.6667, 0.6667, 0.2449], ["H", 0.6667, 0.1667, 0.2449], ["H", 0.8333, 0.5, 0.2449], ["H", 0.0, 0.8333, 0.2449], ["H", 1.0, 0.3333, 0.2449], ["O", 0.02, 0.4411, 0.6687], ["O", 0.1591, 0.2197, 0.756], ["La", 0.6797, 0.7285, 0.7592], ["La", 0.9371, 0.7768, 0.6925], ["O", 0.4262, 0.0695, 0.8537], ["La", 0.9122, 0.6043, 0.8583], ["O", 0.83, 0.6719, 0.9603], ["La", 0.1279, 0.9849, 0.7501], ["O", 0.284, 0.1676, 0.9631], ["O", 0.8952, 0.4006, 0.8774], ["O", 0.0846, 0.7271, 0.6639], ["La", 0.8039, 0.2984, 0.698], ["O", 0.3938, 0.6671, 0.725], ["O", 0.6735, 0.33, 0.6076], ["O", 0.5707, 0.7388, 0.6664], ["O", 0.9437, 0.2082, 0.9056], ["O", 0.0389, 0.4964, 0.6075], ["O", 0.8386, 0.6485, 0.6078], ["O", 0.6786, 0.4298, 0.8521], ["La", 0.5786, 0.8238, 0.8281], ["O", 0.1114, 0.9777, 0.8017], ["O", 0.665, 0.3269, 0.9608], ["O", 0.9477, 0.6519, 0.8119], ["O", 0.0655, 0.1678, 0.8541], ["O", 0.4334, 0.326, 0.9021], ["La", 0.0945, 0.2404, 0.706], ["O", 0.1865, 0.8095, 0.9608], ["La", 0.5197, 0.5499, 0.6949], ["La", 0.542, 0.462, 0.8232], ["La", 0.5616, 0.3063, 0.7454], ["O", 0.2254, 0.6513, 0.7778], ["O", 0.0935, 0.059, 0.9066], ["O", 0.1372, 0.6812, 0.9031], ["La", 0.375, 0.0682, 0.6948], ["O", 0.3349, 0.0971, 0.6491], ["O", 0.6776, 0.2379, 0.6563], ["O", 0.5061, 0.4996, 0.6125], ["La", 0.0958, 0.0318, 0.6309], ["La", 0.4225, 0.8676, 0.7559], ["O", 0.274, 0.4199, 0.6783], ["O", 0.1479, 0.4182, 0.8177], ["La", 0.3874, 0.0782, 0.8071], ["La", 0.092, 0.3828, 0.8726], ["O", 0.1274, 0.0313, 0.7047], ["La", 0.6385, 0.9146, 0.6994], ["Ga", 0.7982, 0.8122, 0.9509], ["O", 0.7301, 0.7518, 0.7138], ["O", 0.2516, 0.464, 0.9062], ["La", 0.0749, 0.8459, 0.9239], ["La", 0.8902, 0.9778, 0.8792], ["La", 0.4972, 0.5716, 0.9005], ["La", 0.9912, 0.5863, 0.7615], ["La", 0.6711, 0.2083, 0.8644], ["La", 0.4555, 0.1725, 0.9368], ["La", 0.3484, 0.8444, 0.88], ["La", 0.2047, 0.4617, 0.6341], ["La", 0.2913, 0.4852, 0.7559], ["O", 0.8632, 0.127, 0.699], ["La", 0.2806, 0.1557, 0.875], ["O", 0.7187, 0.5668, 0.6625], ["La", 0.5234, 0.3347, 0.6433], ["O", 0.7789, 0.8115, 0.8105], ["O", 0.6444, 0.8118, 0.9656], ["O", 0.7974, 0.4412, 0.7355], ["O", 0.516, 0.0233, 0.6084], ["O", 0.4923, 0.3139, 0.6945], ["O", 0.9127, 0.936, 0.6029], ["O", 0.9187, 0.7728, 0.7634], ["O", 0.2092, 0.4146, 0.9654], ["O", 0.6371, 0.1665, 0.9092], ["O", 0.3143, 0.7096, 0.8415], ["Ga", 0.9402, 0.8074, 0.8018], ["O", 0.6365, 0.8969, 0.7481], ["O", 0.5318, 0.6161, 0.8572], ["O", 0.2982, 0.9899, 0.9054], ["O", 0.3572, 0.0518, 0.7559], ["O", 0.3382, 0.6816, 0.6107], ["O", 0.5878, 0.1191, 0.7171], ["O", 0.3912, 0.8729, 0.6816], ["O", 0.6729, 0.9867, 0.8632], ["O", 0.3291, 0.2565, 0.8271], ["O", 0.5047, 0.0009, 0.9613], ["La", 0.3218, 0.8636, 0.6351], ["O", 0.1713, 0.8937, 0.6061], ["La", 0.8452, 0.3486, 0.9318], ["La", 0.1956, 0.634, 0.6966], ["O", 0.913, 0.8895, 0.6582], ["O", 0.4919, 0.9406, 0.7995], ["O", 0.7545, 0.8273, 0.9156], ["O", 0.9684, 0.9702, 0.9618], ["La", 0.6444, 0.971, 0.9312], ["Ga", 0.2724, 0.6042, 0.8109], ["Ga", 0.6826, 0.1742, 0.6218], ["O", 0.4455, 0.7658, 0.9131], ["O", 0.0903, 0.4401, 0.7293], ["O", 0.5095, 0.4926, 0.7449], ["O", 0.1687, 0.275, 0.6088], ["O", 0.5573, 0.2979, 0.7927], ["La", 0.2328, 0.6267, 0.9407], ["O", 0.957, 0.8042, 0.8774], ["La", 0.9056, 0.5327, 0.6379], ["O", 0.1189, 0.7502, 0.7282], ["La", 0.7143, 0.7406, 0.631], ["La", 0.1157, 0.1986, 0.8091], ["La", 0.0922, 0.2052, 0.9402], ["O", 0.8236, 0.1568, 0.6083], ["O", 0.0065, 0.5036, 0.9612], ["O", 0.848, 0.1708, 0.9604], ["O", 0.4443, 0.6155, 0.7965]]}, "structure_after_r2scan": {"lattice_angstrom": [[9.567, 5.524, 0.0], [-9.567, 5.524, 0.0], [0.0, 0.0, 49.191]], "sites_fractional": [["Ga", 0.0061, 0.499, 0.5713], ["Ga", 0.1636, 0.8384, 0.5707], ["Ga", 0.985, 0.9864, 0.5689], ["Ga", 0.164, 0.3215, 0.5725], ["Ga", 0.3309, 0.6674, 0.5735], ["Ga", 0.3323, 0.1629, 0.5638], ["Ga", 0.4968, 0.4994, 0.5751], ["Ga", 0.6702, 0.8364, 0.5633], ["Ga", 0.5069, 0.0054, 0.5708], ["Ga", 0.6704, 0.3362, 0.5701], ["Ga", 0.8389, 0.6647, 0.5713], ["Ga", 0.8354, 0.1685, 0.5714], ["N", 0.1693, 0.6724, 0.5581], ["N", 0.3384, 0.9993, 0.5566], ["N", 0.1608, 0.1558, 0.5571], ["N", 0.3306, 0.4974, 0.5598], ["N", 0.4993, 0.8332, 0.5581], ["N", 0.4992, 0.3354, 0.5582], ["N", 0.6661, 0.6644, 0.5587], ["N", 0.8313, 0.0048, 0.5548], ["N", 0.6692, 0.1694, 0.5568], ["N", 0.8377, 0.4986, 0.5571], ["N", 0.9973, 0.829, 0.5557], ["N", 0.0043, 0.3307, 0.5577], ["Ga", 0.1667, 0.6672, 0.5186], ["Ga", 0.3338, 0.9981, 0.5169], ["Ga", 0.1644, 0.166, 0.5171], ["Ga", 0.3328, 0.4998, 0.5194], ["Ga", 0.4975, 0.8329, 0.5176], ["Ga", 0.5019, 0.3357, 0.5177], ["Ga", 0.6667, 0.6642, 0.5179], ["Ga", 0.8344, 0.0027, 0.5161], ["Ga", 0.6676, 0.1672, 0.5178], ["Ga", 0.835, 0.5001, 0.518], ["Ga", 0.9997, 0.8322, 0.5172], ["Ga", 0.0006, 0.3332, 0.5183], ["N", 0.0, 0.5, 0.5046], ["N", 0.1667, 0.8333, 0.5046], ["N", 0.0, 0.0, 0.5046], ["N", 0.1667, 0.3333, 0.5046], ["N", 0.3333, 0.6667, 0.5046], ["N", 0.3333, 0.1667, 0.5046], ["N", 0.5, 0.5, 0.5046], ["N", 0.6667, 0.8333, 0.5046], ["N", 0.5, 0.0, 0.5046], ["N", 0.6667, 0.3333, 0.5046], ["N", 0.8333, 0.6667, 0.5046], ["N", 0.8333, 0.1667, 0.5046], ["Ga", 0.0, 0.5, 0.4648], ["Ga", 0.1667, 0.8333, 0.4648], ["Ga", 0.0, 0.0, 0.4648], ["Ga", 0.1667, 0.3333, 0.4648], ["Ga", 0.3333, 0.6667, 0.4648], ["Ga", 0.3333, 0.1667, 0.4648], ["Ga", 0.5, 0.5, 0.4648], ["Ga", 0.6667, 0.8333, 0.4648], ["Ga", 0.5, 0.0, 0.4648], ["Ga", 0.6667, 0.3333, 0.4648], ["Ga", 0.8333, 0.6667, 0.4648], ["Ga", 0.8333, 0.1667, 0.4648], ["N", 0.1667, 0.6667, 0.4518], ["N", 0.3333, 1.0, 0.4518], ["N", 0.1667, 0.1667, 0.4518], ["N", 0.3333, 0.5, 0.4518], ["N", 0.5, 0.8333, 0.4518], ["N", 0.5, 0.3333, 0.4518], ["N", 0.6667, 0.6667, 0.4518], ["N", 0.8333, 1.0, 0.4518], ["N", 0.6667, 0.1667, 0.4518], ["N", 0.8333, 0.5, 0.4518], ["N", 0.0, 0.8333, 0.4518], ["N", 1.0, 0.3333, 0.4518], ["Ga", 0.1667, 0.6667, 0.412], ["Ga", 0.3333, 1.0, 0.412], ["Ga", 0.1667, 0.1667, 0.412], ["Ga", 0.3333, 0.5, 0.412], ["Ga", 0.5, 0.8333, 0.412], ["Ga", 0.5, 0.3333, 0.412], ["Ga", 0.6667, 0.6667, 0.412], ["Ga", 0.8333, 1.0, 0.412], ["Ga", 0.6667, 0.1667, 0.412], ["Ga", 0.8333, 0.5, 0.412], ["Ga", 0.0, 0.8333, 0.412], ["Ga", 1.0, 0.3333, 0.412], ["N", 0.0, 0.5, 0.399], ["N", 0.1667, 0.8333, 0.399], ["N", 0.0, 0.0, 0.399], ["N", 0.1667, 0.3333, 0.399], ["N", 0.3333, 0.6667, 0.399], ["N", 0.3333, 0.1667, 0.399], ["N", 0.5, 0.5, 0.399], ["N", 0.6667, 0.8333, 0.399], ["N", 0.5, 0.0, 0.399], ["N", 0.6667, 0.3333, 0.399], ["N", 0.8333, 0.6667, 0.399], ["N", 0.8333, 0.1667, 0.399], ["Ga", 0.0, 0.5, 0.3592], ["Ga", 0.1667, 0.8333, 0.3592], ["Ga", 0.0, 0.0, 0.3592], ["Ga", 0.1667, 0.3333, 0.3592], ["Ga", 0.3333, 0.6667, 0.3592], ["Ga", 0.3333, 0.1667, 0.3592], ["Ga", 0.5, 0.5, 0.3592], ["Ga", 0.6667, 0.8333, 0.3592], ["Ga", 0.5, 0.0, 0.3592], ["Ga", 0.6667, 0.3333, 0.3592], ["Ga", 0.8333, 0.6667, 0.3592], ["Ga", 0.8333, 0.1667, 0.3592], ["N", 0.1667, 0.6667, 0.3462], ["N", 0.3333, 1.0, 0.3462], ["N", 0.1667, 0.1667, 0.3462], ["N", 0.3333, 0.5, 0.3462], ["N", 0.5, 0.8333, 0.3462], ["N", 0.5, 0.3333, 0.3462], ["N", 0.6667, 0.6667, 0.3462], ["N", 0.8333, 1.0, 0.3462], ["N", 0.6667, 0.1667, 0.3462], ["N", 0.8333, 0.5, 0.3462], ["N", 0.0, 0.8333, 0.3462], ["N", 1.0, 0.3333, 0.3462], ["H", 0.3333, 1.0, 0.3254], ["H", 0.1667, 0.1667, 0.3254], ["H", 0.3333, 0.5, 0.3254], ["H", 0.5, 0.8333, 0.3254], ["H", 0.6667, 0.6667, 0.3254], ["H", 0.6667, 0.1667, 0.3254], ["H", 0.8333, 0.5, 0.3254], ["H", 0.0, 0.8333, 0.3254], ["H", 1.0, 0.3333, 0.3254], ["Ga", 0.999, 0.4983, 0.998], ["Ga", 0.1706, 0.8342, 0.9968], ["Ga", 0.9957, 0.9966, 0.9991], ["Ga", 0.1712, 0.3466, 0.0002], ["Ga", 0.3341, 0.6679, 0.0086], ["Ga", 0.3203, 0.165, 0.9989], ["Ga", 0.5041, 0.5009, 0.007], ["Ga", 0.6637, 0.8342, 0.0022], ["Ga", 0.4998, 0.0053, 0.998], ["Ga", 0.6691, 0.3337, 0.9978], ["Ga", 0.8381, 0.6658, 0.9978], ["Ga", 0.8345, 0.1679, 0.998], ["N", 0.1652, 0.6653, 0.0131], ["N", 0.332, 0.0029, 0.0121], ["N", 0.1583, 0.1702, 0.0128], ["N", 0.3402, 0.5042, 0.0159], ["N", 0.4986, 0.838, 0.0139], ["N", 0.4974, 0.33, 0.0122], ["N", 0.6712, 0.6679, 0.0136], ["N", 0.8318, 0.0004, 0.0132], ["N", 0.6682, 0.1682, 0.0124], ["N", 0.8338, 0.5005, 0.0122], ["N", 0.0036, 0.8333, 0.012], ["N", 0.9994, 0.3351, 0.013], ["Ga", 0.163, 0.6665, 0.0531], ["Ga", 0.3329, 0.9998, 0.0516], ["Ga", 0.1648, 0.1665, 0.0522], ["Ga", 0.3327, 0.4984, 0.0552], ["Ga", 0.5019, 0.8369, 0.0537], ["Ga", 0.4999, 0.33, 0.0527], ["Ga", 0.6698, 0.6684, 0.0534], ["Ga", 0.8349, 0.0022, 0.0524], ["Ga", 0.6676, 0.167, 0.0518], ["Ga", 0.8332, 0.5, 0.0518], ["Ga", 0.0009, 0.8336, 0.0517], ["Ga", 0.9988, 0.3332, 0.0521], ["N", 0.0, 0.5, 0.0658], ["N", 0.1667, 0.8333, 0.0658], ["N", 0.0, 0.0, 0.0658], ["N", 0.1667, 0.3333, 0.0658], ["N", 0.3333, 0.6667, 0.0658], ["N", 0.3333, 0.1667, 0.0658], ["N", 0.5, 0.5, 0.0658], ["N", 0.6667, 0.8333, 0.0658], ["N", 0.5, 0.0, 0.0658], ["N", 0.6667, 0.3333, 0.0658], ["N", 0.8333, 0.6667, 0.0658], ["N", 0.8333, 0.1667, 0.0658], ["Ga", 0.0, 0.5, 0.1056], ["Ga", 0.1667, 0.8333, 0.1056], ["Ga", 0.0, 0.0, 0.1056], ["Ga", 0.1667, 0.3333, 0.1056], ["Ga", 0.3333, 0.6667, 0.1056], ["Ga", 0.3333, 0.1667, 0.1056], ["Ga", 0.5, 0.5, 0.1056], ["Ga", 0.6667, 0.8333, 0.1056], ["Ga", 0.5, 0.0, 0.1056], ["Ga", 0.6667, 0.3333, 0.1056], ["Ga", 0.8333, 0.6667, 0.1056], ["Ga", 0.8333, 0.1667, 0.1056], ["N", 0.1667, 0.6667, 0.1186], ["N", 0.3333, 1.0, 0.1186], ["N", 0.1667, 0.1667, 0.1186], ["N", 0.3333, 0.5, 0.1186], ["N", 0.5, 0.8333, 0.1186], ["N", 0.5, 0.3333, 0.1186], ["N", 0.6667, 0.6667, 0.1186], ["N", 0.8333, 1.0, 0.1186], ["N", 0.6667, 0.1667, 0.1186], ["N", 0.8333, 0.5, 0.1186], ["N", 0.0, 0.8333, 0.1186], ["N", 1.0, 0.3333, 0.1186], ["Ga", 0.1667, 0.6667, 0.1584], ["Ga", 0.3333, 1.0, 0.1584], ["Ga", 0.1667, 0.1667, 0.1584], ["Ga", 0.3333, 0.5, 0.1584], ["Ga", 0.5, 0.8333, 0.1584], ["Ga", 0.5, 0.3333, 0.1584], ["Ga", 0.6667, 0.6667, 0.1584], ["Ga", 0.8333, 1.0, 0.1584], ["Ga", 0.6667, 0.1667, 0.1584], ["Ga", 0.8333, 0.5, 0.1584], ["Ga", 0.0, 0.8333, 0.1584], ["Ga", 1.0, 0.3333, 0.1584], ["N", 0.0, 0.5, 0.1714], ["N", 0.1667, 0.8333, 0.1714], ["N", 0.0, 0.0, 0.1714], ["N", 0.1667, 0.3333, 0.1714], ["N", 0.3333, 0.6667, 0.1714], ["N", 0.3333, 0.1667, 0.1714], ["N", 0.5, 0.5, 0.1714], ["N", 0.6667, 0.8333, 0.1714], ["N", 0.5, 0.0, 0.1714], ["N", 0.6667, 0.3333, 0.1714], ["N", 0.8333, 0.6667, 0.1714], ["N", 0.8333, 0.1667, 0.1714], ["Ga", 0.0, 0.5, 0.2112], ["Ga", 0.1667, 0.8333, 0.2112], ["Ga", 0.0, 0.0, 0.2112], ["Ga", 0.1667, 0.3333, 0.2112], ["Ga", 0.3333, 0.6667, 0.2112], ["Ga", 0.3333, 0.1667, 0.2112], ["Ga", 0.5, 0.5, 0.2112], ["Ga", 0.6667, 0.8333, 0.2112], ["Ga", 0.5, 0.0, 0.2112], ["Ga", 0.6667, 0.3333, 0.2112], ["Ga", 0.8333, 0.6667, 0.2112], ["Ga", 0.8333, 0.1667, 0.2112], ["N", 0.1667, 0.6667, 0.2242], ["N", 0.3333, 1.0, 0.2242], ["N", 0.1667, 0.1667, 0.2242], ["N", 0.3333, 0.5, 0.2242], ["N", 0.5, 0.8333, 0.2242], ["N", 0.5, 0.3333, 0.2242], ["N", 0.6667, 0.6667, 0.2242], ["N", 0.8333, 1.0, 0.2242], ["N", 0.6667, 0.1667, 0.2242], ["N", 0.8333, 0.5, 0.2242], ["N", 0.0, 0.8333, 0.2242], ["N", 1.0, 0.3333, 0.2242], ["H", 0.3333, 1.0, 0.2449], ["H", 0.1667, 0.1667, 0.2449], ["H", 0.3333, 0.5, 0.2449], ["H", 0.5, 0.8333, 0.2449], ["H", 0.6667, 0.6667, 0.2449], ["H", 0.6667, 0.1667, 0.2449], ["H", 0.8333, 0.5, 0.2449], ["H", 0.0, 0.8333, 0.2449], ["H", 1.0, 0.3333, 0.2449], ["O", 0.0257, 0.447, 0.6686], ["O", 0.1639, 0.2348, 0.7566], ["La", 0.6836, 0.7354, 0.7585], ["La", 0.9451, 0.7921, 0.694], ["O", 0.4321, 0.0834, 0.8539], ["La", 0.9305, 0.6145, 0.8574], ["O", 0.8296, 0.6737, 0.9606], ["La", 0.1323, 0.0035, 0.7512], ["O", 0.2834, 0.1681, 0.9631], ["O", 0.8963, 0.4084, 0.8805], ["O", 0.0861, 0.7356, 0.664], ["La", 0.8021, 0.3035, 0.6984], ["O", 0.4017, 0.6754, 0.7237], ["O", 0.6709, 0.3302, 0.6072], ["O", 0.57, 0.7413, 0.6656], ["O", 0.9328, 0.1996, 0.9058], ["O", 0.0354, 0.4971, 0.6076], ["O", 0.8418, 0.6496, 0.6076], ["O", 0.6982, 0.4432, 0.8508], ["La", 0.5763, 0.8288, 0.827], ["O", 0.106, 0.9915, 0.8019], ["O", 0.6656, 0.3327, 0.961], ["O", 0.9602, 0.6649, 0.8102], ["O", 0.0637, 0.1725, 0.8536], ["O", 0.4399, 0.3348, 0.9022], ["La", 0.0953, 0.2508, 0.7058], ["O", 0.1863, 0.8103, 0.9609], ["La", 0.5228, 0.5541, 0.6949], ["La", 0.558, 0.4813, 0.823], ["La", 0.5675, 0.3154, 0.7463], ["O", 0.2277, 0.6561, 0.778], ["O", 0.0948, 0.0661, 0.9062], ["O", 0.1433, 0.6909, 0.9018], ["La", 0.3731, 0.0709, 0.6956], ["O", 0.3342, 0.0999, 0.6493], ["O", 0.6811, 0.2431, 0.656], ["O", 0.5058, 0.5014, 0.6121], ["La", 0.0957, 0.0353, 0.6316], ["La", 0.4273, 0.8842, 0.7555], ["O", 0.2782, 0.4201, 0.6772], ["O", 0.1306, 0.4288, 0.8216], ["La", 0.3921, 0.0932, 0.8075], ["La", 0.0886, 0.3832, 0.873], ["O", 0.1269, 0.0413, 0.705], ["La", 0.6389, 0.9193, 0.6992], ["Ga", 0.7982, 0.8132, 0.9506], ["O", 0.7341, 0.7607, 0.7131], ["O", 0.2443, 0.4598, 0.9074], ["La", 0.0795, 0.8546, 0.9228], ["La", 0.8898, 0.9803, 0.8785], ["La", 0.5005, 0.5801, 0.9005], ["La", 0.0004, 0.6018, 0.7613], ["La", 0.6766, 0.2184, 0.8642], ["La", 0.4583, 0.1796, 0.9363], ["La", 0.3603, 0.8595, 0.8796], ["La", 0.2048, 0.4639, 0.6346], ["La", 0.2984, 0.4973, 0.7557], ["O", 0.863, 0.1353, 0.6988], ["La", 0.2842, 0.1664, 0.8745], ["O", 0.7159, 0.5668, 0.662], ["La", 0.5231, 0.3374, 0.6439], ["O", 0.7689, 0.798, 0.8092], ["O", 0.6448, 0.8127, 0.9657], ["O", 0.8045, 0.4484, 0.7357], ["O", 0.5193, 0.0235, 0.6083], ["O", 0.4975, 0.3174, 0.6942], ["O", 0.9115, 0.9378, 0.6028], ["O", 0.9246, 0.786, 0.7624], ["O", 0.2155, 0.4208, 0.9661], ["O", 0.6353, 0.1666, 0.9092], ["O", 0.3178, 0.7233, 0.8413], ["Ga", 0.9413, 0.8153, 0.8012], ["O", 0.639, 0.9045, 0.7486], ["O", 0.5377, 0.6287, 0.8576], ["O", 0.3019, 0.9992, 0.9053], ["O", 0.3625, 0.0682, 0.7565], ["O", 0.3359, 0.6846, 0.6105], ["O", 0.5867, 0.1196, 0.7177], ["O", 0.3954, 0.8817, 0.6808], ["O", 0.6703, 0.9898, 0.8624], ["O", 0.3378, 0.2751, 0.828], ["O", 0.5076, 0.0064, 0.9613], ["La", 0.3226, 0.8696, 0.6353], ["O", 0.1751, 0.9032, 0.6054], ["La", 0.8452, 0.3496, 0.9312], ["La", 0.2002, 0.6434, 0.6968], ["O", 0.9122, 0.8944, 0.6584], ["O", 0.4917, 0.9512, 0.7991], ["O", 0.7534, 0.8258, 0.9154], ["O", 0.9681, 0.9728, 0.9615], ["La", 0.6488, 0.9757, 0.931], ["Ga", 0.2659, 0.6077, 0.812], ["Ga", 0.6841, 0.1783, 0.6217], ["O", 0.4478, 0.7702, 0.9135], ["O", 0.097, 0.4517, 0.7289], ["O", 0.5157, 0.5002, 0.7449], ["O", 0.1696, 0.2765, 0.6087], ["O", 0.5616, 0.3093, 0.7931], ["La", 0.2333, 0.6314, 0.9394], ["O", 0.9606, 0.8083, 0.8773], ["La", 0.9072, 0.5376, 0.639], ["O", 0.1365, 0.7703, 0.7284], ["La", 0.7148, 0.7409, 0.6317], ["La", 0.1293, 0.2224, 0.8091], ["La", 0.094, 0.2121, 0.9394], ["O", 0.8244, 0.1599, 0.6081], ["O", 0.0064, 0.5027, 0.9611], ["O", 0.8488, 0.1717, 0.9608], ["O", 0.4316, 0.6065, 0.7987]]}, "definitions": "The barrier for holes is the channel's valence edge less the insulator's, and that for electrons is the insulator's conduction edge less the channel's. By our own rule, the glass's valence edge passes over one filled level for every 20 anions, which in oxides usually puts it 0.2 to 0.7 eV under the highest, and with nitrogen can put it further. Its conduction edge passes over up to as many empty levels that are spread over fewer than ten atoms.", "run_times": ["r²SCAN and HSE06 on the channel's crystal (4 atoms): 11 s on 16 vCPUs (Intel Xeon).", "melt, quench and vibrations of the glass with PET-MAD, 6 runs (95 atoms): 1,772 to 2,278 s each on 4 vCPUs (AMD EPYC, Intel Xeon).", "r²SCAN relaxation of the glass in the DFT code, 6 runs (95 atoms): 140 to 1,035 s each on 16 vCPUs (AMD EPYC).", "levels of the glass in the DFT code, once with HSE06 and twice with dielectric-dependent PBE0, 6 runs (95 atoms): 300 to 562 s each on 16 vCPUs (AMD EPYC, Intel Xeon).", "melt and quench of the insulator on the channel with PET-MAD, 10 runs (277 atoms): 1,305 to 1,828 s each on 16 vCPUs (AMD EPYC).", "r²SCAN relaxation of the stack in the DFT code, 10 runs (367 atoms): 391 to 1,354 s each on 16 vCPUs (AMD EPYC, Intel Xeon)."]}